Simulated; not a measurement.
{"material": "amorphous SiO₂/largely crystalline HfO₂ with an oxide layer of 75% Ca and 25% V", "family": "dipole layers between amorphous silica and largely crystalline hafnia", "design": {"dopant": "Ca", "codopant": "V", "share": 25}, "added_cations_1e14_per_cm2": {"Ca": 5.44, "V": 1.81}, "method": "Learned potentials made this structure. NEP89 quenched the two films, and PET-MAD relaxed them, and then, with every mass set to 25 u, melted the middle of the stack at 5000 K, held it at 3200 K for 4.5 ps, cooled it to 1400 K in 9 ps and then to 100 K, and relaxed it. r²SCAN at 500 eV (PAW, Γ point, dipole correction) then relaxed it for up to 12 steps, towards 0.12 eV/Å. Atoms tagged 0 stayed where the potentials put them, and those tagged 2 moved as one body. The undoped stacks' and crystalline oxides' values were calculated beforehand in the DFT code, with the same PAW files. A threshold shift is the vacuum step of a blank, which is the same stack with a layer of HfO₂, less this stack's.", "check_against_measurements": "This method missed its check: for six elements, differences between mean shifts were 0.32 V off, where 0.25 was allowed and predicting no change gives 0.44. That supports a large change's direction, and not its size. The other quantities are unchecked. No measured shift was compared for Ca. No measured shift was compared for V.", "limits": "There is no silicon channel, gate metal or fixed charge, and the layer was put at the interface by hand. The potentials have no explicit long-range electrostatics. PET-MAD's energies favour large dipoles more than r²SCAN's do, so it probably exaggerates differences between layers. The slab's free faces can set its gap. The melt's height is fixed by an assumed volume for each oxide, which the added thickness mostly repeats.", "note": "This is one small glass. Its step scatters from glass to glass by 0.6 to 1.2 V, depending on the layer, so only the mean of many is a prediction. A state's shares are as the DFT code divides it among the atoms, and another division would give other shares.", "zero_of_the_shifts": "The blank only adds HfO₂ to HfO₂, which should shift nothing, yet its vacuum step lies 0.26 ± 0.05 V from that of the stack with no layer, for an unknown cause. So the zero of these shifts is unsure by about that much, and those from the blank were mostly more negative than the measured ones.", "threshold_shift_of_all_cells_V": {"mean": -0.585, "standard_error": 0.078, "cells": 127, "mean_from_the_stack_with_no_layer": -0.326}, "r2SCAN": {"vacuum_step_hafnia_less_silica_eV": -1.181, "slab_gap_eV": 2.814, "highest_filled_state_shares": {"Si": 0.04, "O": 0.94, "Hf": 0.0, "Ca": 0.02, "V": 0.0}, "lowest_empty_state_shares": {"Si": 0.0, "O": 0.26, "Hf": 0.02, "Ca": 0.01, "V": 0.7}, "threshold_shift_V": -0.84, "largest_force_left_eV_per_angstrom": 0.639, "dopants": {"Ca": {"effective_coordination_number": 4.71, "oxygen_bond_angstrom": 2.333, "share_of_its_oxygens_on_Si": 0.36, "share_of_its_oxygens_on_Hf": 0.56}, "V": {"effective_coordination_number": 3.79, "oxygen_bond_angstrom": 1.711, "share_of_its_oxygens_on_Si": 0.0, "share_of_its_oxygens_on_Hf": 0.5}}, "Si_O_Si_bridges": 45, "oxygens_on_one_Si": 6, "O_O_bonds": 0}, "structure_from_the_learned_potentials": {"cell_angstrom": [10.5, 10.5, 29.0], "elements": "Si O O Si O O Si O O O O O O O O O O O Si Si O Si O O O O Si Si O O Si O O Si Si O Si O Si Si O O O O Si Si O O O O O O O Si Si O O O Si Si Si O O Si O O O Si O O O Si O Hf Hf O Hf O O O Hf O O Hf O O O O O O Hf Hf Hf O O O O Hf O Hf Hf O O Hf Hf O O Hf O Hf Hf O Hf O Hf O Hf O O O O O Hf O O Hf O O O Hf O O O O O O O O O O O Hf O Hf Ca Ca O O Ca O Ca O O O Ca V Ca O O O O V O", "tags": "1101100101110010011011110110010001000101000001111001001000110110100010101112221221122122211212112222111212211222211211112211221211212112212211121111111111111111111", "positions_angstrom": [[5.3, 9.52, 11.028], [3.686, 6.808, 9.769], [6.627, 9.704, 5.521], [9.378, 2.336, 12.082], [7.972, 5.949, 12.531], [6.718, 4.893, 7.715], [4.509, 2.993, 8.428], [5.868, 2.922, 9.301], [7.6, 8.615, 7.813], [10.341, 1.122, 12.606], [5.425, 5.745, 11.559], [6.607, 9.476, 10.105], [5.556, 5.339, 5.378], [1.045, 4.351, 6.038], [4.083, 10.022, 10.074], [8.348, 3.036, 8.378], [1.243, 9.675, 5.652], [7.508, 4.561, 10.364], [1.189, 6.173, 11.258], [0.204, 8.68, 6.428], [4.73, 8.184, 11.705], [6.588, 1.091, 13.092], [2.474, 0.347, 12.646], [0.893, 7.451, 10.286], [4.457, 6.346, 7.497], [7.881, 1.624, 12.232], [4.132, 6.724, 11.314], [7.862, 9.688, 6.598], [9.864, 2.401, 6.341], [1.1, 4.873, 10.319], [4.021, 10.445, 8.537], [7.293, 3.114, 5.93], [2.915, 6.08, 5.404], [0.914, 3.258, 10.035], [3.371, 5.82, 8.56], [4.822, 3.277, 6.848], [7.117, 3.914, 8.958], [9.934, 2.764, 10.613], [1.555, 5.878, 6.294], [7.041, 5.86, 11.21], [3.652, 4.265, 8.977], [3.831, 10.454, 5.417], [1.917, 5.953, 7.875], [3.85, 1.557, 8.627], [6.113, 4.17, 6.376], [0.96, 10.451, 12.226], [7.218, 7.033, 10.088], [0.104, 6.025, 12.426], [5.584, 0.188, 12.098], [1.891, 1.73, 6.27], [5.171, 9.845, 7.556], [2.074, 2.493, 10.767], [8.015, 0.734, 7.086], [0.844, 2.901, 6.775], [9.367, 5.317, 13.252], [9.223, 9.119, 5.92], [2.683, 10.059, 7.702], [0.941, 3.118, 8.388], [0.219, 8.805, 9.698], [7.658, 8.448, 9.439], [2.395, 0.167, 6.215], [2.702, 6.328, 11.997], [5.575, 2.255, 13.508], [8.362, 2.306, 6.907], [0.806, 10.017, 10.622], [4.749, 7.971, 5.498], [0.517, 7.113, 6.037], [4.431, 6.442, 5.883], [9.122, 8.787, 9.994], [0.293, 8.938, 8.035], [9.331, 3.693, 12.973], [5.069, 9.499, 5.957], [2.18, 7.402, 19.846], [6.372, 2.208, 19.399], [6.005, 9.338, 15.724], [3.596, 9.207, 21.803], [4.713, 7.459, 22.092], [6.078, 0.456, 23.564], [4.831, 5.57, 18.163], [3.594, 5.713, 21.804], [4.711, 0.458, 22.089], [7.631, 5.587, 17.806], [9.936, 0.76, 15.777], [7.377, 9.202, 23.193], [3.596, 2.21, 21.802], [7.474, 7.716, 19.177], [8.846, 5.705, 21.804], [6.122, 2.202, 21.606], [8.521, 0.452, 23.614], [7.793, 2.395, 17.832], [8.806, 7.383, 17.73], [2.128, 9.206, 23.196], [0.971, 5.772, 19.444], [3.272, 3.96, 23.616], [2.101, 0.744, 16.32], [5.013, 3.86, 19.977], [8.521, 3.95, 23.613], [4.711, 3.961, 22.089], [8.526, 7.454, 23.62], [7.373, 2.201, 23.19], [3.878, 0.497, 17.673], [10.209, 8.885, 17.866], [4.503, 0.19, 15.722], [2.125, 2.208, 23.192], [3.636, 7.327, 18.392], [0.829, 3.958, 23.566], [8.848, 9.202, 21.803], [0.956, 9.023, 19.432], [0.872, 2.945, 14.992], [9.965, 7.454, 22.095], [9.961, 3.953, 22.09], [0.876, 9.197, 21.612], [7.376, 5.703, 23.193], [0.146, 0.445, 19.791], [6.362, 9.418, 19.576], [3.277, 7.46, 23.622], [1.031, 2.332, 19.548], [7.578, 0.444, 19.629], [4.935, 0.48, 19.895], [3.025, 3.68, 16.464], [6.124, 9.2, 21.608], [6.084, 7.454, 23.566], [3.59, 3.892, 18.299], [2.136, 4.082, 19.713], [6.079, 3.957, 23.564], [2.125, 5.709, 23.195], [4.854, 5.395, 14.899], [0.872, 2.202, 21.608], [7.49, 3.997, 19.784], [8.836, 4.02, 18.276], [6.123, 5.704, 21.607], [0.063, 2.569, 17.71], [0.874, 5.702, 21.61], [10.134, 3.966, 19.908], [2.71, 1.818, 18.729], [3.272, 0.46, 23.614], [8.845, 2.201, 21.8], [5.729, 9.852, 17.724], [0.834, 7.453, 23.571], [0.83, 0.458, 23.565], [10.156, 7.405, 19.942], [6.329, 5.697, 19.444], [4.999, 7.519, 19.906], [9.962, 0.452, 22.09], [9.053, 0.481, 17.897], [2.646, 9.626, 14.51], [0.6, 9.286, 13.312], [2.625, 7.094, 15.077], [1.218, 5.211, 15.767], [10.173, 5.704, 17.795], [4.909, 3.093, 15.443], [7.909, 8.56, 16.293], [5.052, 2.318, 17.78], [2.332, 5.872, 17.865], [9.231, 9.632, 14.419], [0.738, 1.801, 16.136], [3.796, 1.842, 11.77], [2.787, 9.306, 18.295], [7.059, 0.036, 14.289], [9.614, 5.654, 14.788], [4.784, 7.731, 16.677], [4.3, 6.926, 15.146], [5.076, 8.225, 14.271]]}, "structure_after_r2SCAN": {"cell_angstrom": [10.5, 10.5, 29.0], "elements": "Si O O Si O O Si O O O O O O O O O O O Si Si O Si O O O O Si Si O O Si O O Si Si O Si O Si Si O O O O Si Si O O O O O O O Si Si O O O Si Si Si O O Si O O O Si O O O Si O Hf Hf O Hf O O O Hf O O Hf O O O O O O Hf Hf Hf O O O O Hf O Hf Hf O O Hf Hf O O Hf O Hf Hf O Hf O Hf O Hf O O O O O Hf O O Hf O O O Hf O O O O O O O O O O O Hf O Hf Ca Ca O O Ca O Ca O O O Ca V Ca O O O O V O", "tags": "1101100101110010011011110110010001000101000001111001001000110110100010101112221221122122211212112222111212211222211211112211221211212112212211121111111111111111111", "positions_angstrom": [[5.239, 9.578, 11.057], [3.629, 6.824, 9.772], [6.627, 9.704, 5.521], [9.33, 2.401, 11.791], [7.973, 5.903, 12.549], [6.718, 4.893, 7.715], [4.509, 2.993, 8.428], [5.866, 2.92, 9.293], [7.6, 8.615, 7.813], [10.255, 1.15, 12.3], [5.403, 5.849, 11.543], [6.54, 9.447, 10.135], [5.556, 5.339, 5.378], [1.045, 4.351, 6.038], [4.034, 10.003, 10.058], [8.348, 3.036, 8.378], [1.243, 9.675, 5.652], [7.467, 4.586, 10.361], [1.089, 6.205, 11.348], [0.204, 8.68, 6.428], [4.588, 8.259, 11.738], [6.61, 1.529, 12.585], [2.465, 0.524, 12.484], [0.734, 7.51, 10.446], [4.457, 6.346, 7.497], [7.838, 1.777, 11.553], [4.063, 6.775, 11.319], [7.862, 9.688, 6.598], [9.864, 2.401, 6.341], [0.97, 5.008, 10.297], [4.021, 10.445, 8.537], [7.293, 3.114, 5.93], [2.915, 6.08, 5.404], [0.911, 3.4, 9.982], [3.371, 5.82, 8.56], [4.822, 3.277, 6.848], [7.117, 3.914, 8.958], [9.92, 2.937, 10.423], [1.555, 5.878, 6.294], [7.033, 5.883, 11.219], [3.652, 4.265, 8.977], [3.831, 10.454, 5.417], [1.917, 5.953, 7.875], [3.85, 1.557, 8.627], [6.113, 4.17, 6.376], [0.995, 10.541, 12.057], [7.306, 7.06, 10.13], [0.136, 5.961, 12.675], [5.543, 0.367, 11.993], [1.891, 1.73, 6.27], [5.171, 9.845, 7.556], [2.043, 2.678, 10.763], [8.015, 0.734, 7.086], [0.844, 2.901, 6.775], [9.276, 5.18, 13.318], [9.223, 9.119, 5.92], [2.683, 10.059, 7.702], [0.941, 3.118, 8.388], [0.179, 8.845, 9.685], [7.641, 8.489, 9.447], [2.395, 0.167, 6.215], [2.64, 6.3, 11.998], [5.664, 2.792, 12.803], [8.362, 2.306, 6.907], [0.879, 10.072, 10.48], [4.749, 7.971, 5.498], [0.517, 7.113, 6.037], [4.431, 6.442, 5.883], [9.087, 8.944, 9.975], [0.293, 8.938, 8.035], [9.213, 3.615, 12.865], [5.069, 9.499, 5.957], [2.34, 8.386, 19.085], [6.66, 3.274, 18.603], [6.236, 10.216, 15.243], [3.764, 10.245, 21.016], [4.882, 8.496, 21.305], [6.247, 1.494, 22.777], [5.072, 6.573, 17.434], [3.763, 6.75, 21.016], [4.879, 1.495, 21.302], [7.883, 6.786, 16.999], [10.226, 1.712, 15.04], [7.545, 10.239, 22.406], [3.764, 3.248, 21.014], [7.686, 8.665, 18.71], [9.015, 6.742, 21.017], [6.291, 3.24, 20.819], [8.689, 1.489, 22.827], [8.033, 3.384, 16.953], [9.131, 8.434, 17.318], [2.297, 10.244, 22.409], [1.173, 6.733, 18.653], [3.44, 4.997, 22.829], [2.31, 1.672, 15.75], [5.227, 4.847, 19.204], [8.689, 4.988, 22.826], [4.879, 4.998, 21.302], [8.694, 8.491, 22.833], [7.542, 3.239, 22.403], [4.099, 1.494, 17.053], [10.613, 9.908, 17.029], [4.655, 0.982, 15.08], [2.294, 3.246, 22.404], [3.842, 8.276, 17.709], [0.998, 4.996, 22.778], [9.016, 10.239, 21.016], [1.226, 10.084, 18.647], [1.362, 3.714, 14.054], [10.133, 8.491, 21.308], [10.129, 4.991, 21.303], [1.045, 10.234, 20.825], [7.544, 6.74, 22.406], [0.338, 1.483, 18.985], [6.636, 10.434, 18.874], [3.446, 8.498, 22.835], [1.184, 3.388, 18.745], [7.812, 1.492, 18.856], [5.133, 1.49, 19.159], [3.33, 4.589, 15.696], [6.293, 10.237, 20.821], [6.252, 8.491, 22.779], [3.824, 4.884, 17.572], [2.35, 5.092, 18.979], [6.248, 4.994, 22.777], [2.294, 6.746, 22.408], [5.527, 6.098, 14.569], [1.041, 3.239, 20.821], [7.72, 5.043, 18.781], [9.068, 5.098, 17.07], [6.292, 6.741, 20.82], [0.392, 3.655, 16.814], [1.042, 6.74, 20.823], [10.3, 5.005, 18.988], [2.924, 2.848, 18.047], [3.44, 1.497, 22.827], [9.014, 3.238, 21.013], [5.835, 10.8, 17.127], [1.003, 8.49, 22.784], [0.998, 1.496, 22.778], [10.321, 8.482, 19.133], [6.601, 6.726, 18.676], [5.178, 8.55, 19.17], [10.13, 1.49, 21.303], [9.259, 1.479, 17.102], [2.614, 10.164, 14.507], [0.643, 9.459, 13.223], [3.305, 7.786, 14.183], [1.721, 5.95, 14.876], [10.444, 6.844, 17.014], [5.238, 3.833, 14.753], [8.143, 9.761, 16.037], [5.3, 3.282, 17.036], [2.58, 6.788, 17.103], [9.363, 10.342, 14.137], [1.033, 2.746, 15.335], [3.784, 2.011, 11.626], [3.009, 10.26, 17.535], [7.288, 0.89, 13.92], [9.369, 5.312, 14.925], [4.92, 8.719, 16.003], [4.965, 7.654, 14.525], [6.133, 8.738, 13.805]]}, "run_times": ["melt and quench of 2 cells with the learned potential PET-MAD, 64 runs (163 atoms): 2,409 to 5,309 s each on 4 vCPUs (AMD EPYC, Intel Xeon).", "r²SCAN relaxation, 127 runs (163 atoms): 123 to 1,104 s each on 16 vCPUs (AMD EPYC, Intel Xeon).", "HSE06 single point, 4 runs (163 atoms): 705 to 958 s each on 16 vCPUs (AMD EPYC, Intel Xeon)."]}